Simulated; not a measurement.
{"formula": "Sc12ZrAl3", "space_group": "P4/mmm", "property": "relaxed structure and formation energy", "method": {"name": "r²SCAN", "program": "dft", "known_error": "On alloys and other crystals with few anions or none in our tests, it missed measured formation enthalpies by 0.05 eV per atom and volumes by 1.5% on average. Its competing phases and elements may have used any of our builds. Put on one zero, their energies agreed within 0.13 meV per atom in nine of ten, but about one magnetic run in fifty ended in another state."}, "notes": ["A learned potential took the relaxation's first steps, and DFT finished it. No distortion of lower symmetry was looked for, except any that an order of spins or orbitals brings, so the crystal may be unstable against one.", "The hull is built from a list of measured and predicted phases of these elements, in the same method. Most of those were relaxed by a learned potential and then loosely by DFT, which in a few left the potential's cell as it was.", "In our tests the cohesive energies of 22 transition metals missed by 0.4 eV per atom on average, and a compound carries its elements' errors in proportion.", "The states at the Fermi level are averaged over about 0.1 eV.", "A label such as Sc1 counts that element's sites, in the structure's order.", "The formation energy is relative to hcp Sc (ferromagnetic in r²SCAN, unlike the real metal; the moments lower that metal by about 40 meV per Sc atom), ω-Zr (lower in r²SCAN than its usual form) and fcc Al.", "Our list of phases has no other structure of this formula, so none was compared.", "r²SCAN can give a metal moments that are too large, or that the real one lacks, and can choose the wrong order."], "structure": {"cell": {"a": 4.478, "c": 17.956}, "sites": [["Sc", "1a", 0, 0, 0], ["Sc", "1b", 0, 0, 0.5], ["Sc", "2g", 0, 0, 0.2574], ["Sc", "4i", 0, 0.5, 0.13], ["Sc", "4i", 0, 0.5, 0.3759], ["Zr", "1c", 0.5, 0.5, 0], ["Al", "1d", 0.5, 0.5, 0.5], ["Al", "2h", 0.5, 0.5, 0.255]], "relaxed_in": "r²SCAN", "before_relaxation": {"source": "a calculated one from the Alexandria database", "space_group": "P4/mmm", "cell": {"a": 4.444, "c": 17.966}, "sites": [["Sc", "1a", 0, 0, 0], ["Sc", "1b", 0, 0, 0.5], ["Sc", "2g", 0, 0, 0.2558], ["Sc", "4i", 0, 0.5, 0.1293], ["Sc", "4i", 0, 0.5, 0.3773], ["Zr", "1c", 0.5, 0.5, 0], ["Al", "1d", 0.5, 0.5, 0.5], ["Al", "2h", 0.5, 0.5, 0.2551]]}}, "values": {"formation_energy_eV_per_atom": -0.171, "energy_above_hull_meV_per_atom": 52, "cohesive_energy_eV_per_atom": 4.22, "band_gap_eV": 0.0, "states_at_fermi_level_per_eV_per_atom": 0.84, "unenhanced_sommerfeld_coefficient_mJ_per_K2_per_mol_of_atoms": 1.98, "density_g_per_cm3": 3.28, "volume_Å3_per_atom": 22.5, "magnetic_order": "ferrimagnetic", "kind_of_order_is_decided_in_this_method": true, "net_moment_μB_per_formula_unit": 2.31, "dimensions_of_bonding": 3, "is_polar": false, "nearest_neighbours_Å": {"Sc–Sc": 3.09, "Sc–Al": 3.12, "Sc–Zr": 3.17}, "neighbours": {"Sc1": "4 Zr at 3.17 Å and 8 Sc at 3.24 Å [cuboctahedron]", "Sc2, Sc3 and Sc5": "8 Sc at 3.09 to 3.20 Å and 4 Al at 3.12 to 3.17 Å [cuboctahedron]", "Sc4": "8 Sc (4 at 3.17, 2 at 3.20 and 2 at 3.24 Å), 2 Al at 3.17 Å and 2 Zr at 3.24 Å [cuboctahedron]", "Zr": "12 Sc (4 at 3.17 and 8 at 3.24 Å) [cuboctahedron]", "Al1 and Al2": "12 Sc at 3.12 to 3.17 Å [cuboctahedron]"}, "lowest_mixture_of_other_formulas": [{"formula": "Sc3Al", "space_group": "P6_3/mmc", "share_of_atoms": 0.75, "formation_energy_eV_per_atom": -0.295, "structure_is_from": "the Materials Project"}, {"formula": "Sc", "share_of_atoms": 0.18}, {"formula": "ScZr8", "space_group": "P6/mmm", "share_of_atoms": 0.07, "formation_energy_eV_per_atom": -0.02, "structure_is_by_analogy": true}], "energy_above_that_mixture_meV_per_atom": 52}, "notes_on_the_results": {"notes": ["The relaxed crystal is itself among the listed phases, one from Alexandria."]}, "run_times": {"relaxation_and_ground_state": ["The learned potential PET-MAD, first guess at the structure, which DFT may not use (16 atoms): 19 s on 4 vCPUs (AMD EPYC).", "r²SCAN single point, 2 runs (16 atoms): 21 s (243 k-points, light settings) and 30 s (32 k-points, spin-polarised) on 4 vCPUs (AMD EPYC).", "r²SCAN single point, 45 runs (spin-polarised): from 13 s (16 atoms, 243 k-points, light settings) to 2.8 min (32 atoms, 128 k-points, light settings) on 16 vCPUs (AMD EPYC), summing to 31 min.", "r²SCAN relaxation, 2 runs (16 atoms, 98 k-points, spin-polarised): 34 s (5 steps) and 48 s (6 steps) on 16 vCPUs (AMD EPYC).", "r²SCAN single point, 8 runs (spin-polarised, light settings): from 57 s (16 atoms, 243 k-points) to 14 min (32 atoms, 100 k-points) on 16 vCPUs, summing to 57 min.", "r²SCAN single point with band energies (16 atoms, 676 k-points, bands at 77 k-points, spin-polarised): 99 s on 16 vCPUs (AMD EPYC).", "Together these used 25 vCPU-hours."]}}